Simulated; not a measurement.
{"formula": "Li2PaTi2S6", "space_group": "C2/m", "property": "relaxed structure and formation energy", "method": {"name": "r²SCAN", "program": "dft", "known_error": "On compounds of Pa to Cm in our tests, with or without rVV10, it missed over 50 measured formation enthalpies by 0.07 to 0.08 eV per atom and 147 volumes by 2.2% on average. Its competing phases and elements may have used any of our builds. Put on one zero, their energies agreed within 0.13 meV per atom in nine of ten, but about one magnetic run in fifty ended in another state."}, "notes": ["A learned potential took the relaxation's first steps, and DFT finished it. No distortion of lower symmetry was looked for, except any that an order of spins or orbitals brings, so the crystal may be unstable against one.", "The values with spin–orbit coupling rest on a further run, with no atom moved and the spins started along c. All the others leave it out. With Pa to Cm we haven't tested the coupling's effect on the formation energy against measurement, and it can differ much between functionals and between programs.", "The hull is built from a list of measured and predicted phases of these elements, in the same method. Most of those were relaxed by a learned potential and then loosely by DFT, which in a few left the potential's cell as it was.", "In our tests the cohesive energies of 22 transition metals missed by 0.4 eV per atom on average, and a compound carries its elements' errors in proportion.", "In our tests the cohesive energies of Th to Cm missed by up to 1 eV per atom.", "A label such as S1 counts that element's sites, in the structure's order.", "Our list of phases has no other structure of this formula, so none was compared.", "Few compounds of Pa have been made, so a missing competing phase is likelier than usual.", "A partly filled 5f shell has several states in r²SCAN, and a calculation can end in one that is up to 0.1 eV per atom above the lowest, with another gap and another ranking of the magnetic orders.", "The moments on protactinium are the spins alone, without the orbital moment, which opposes the spin and is usually as large or larger. The real moments on protactinium, and their order, may be quite different, or they may vanish.", "Protactinium has no stable isotope, so this crystal is radioactive.", "Without a U, r²SCAN can turn an insulating sulfide or selenide with moments into a metal, as r²SCAN did GaV₄S₈ in our tests, though most such metals had no gap in HSE06 either.", "r²SCAN can give a metal moments that are too large, or that the real one lacks, and can choose the wrong order."], "caution": "Some of these results are doubtful; see the notes after them.", "values": {"formation_energy_eV_per_atom": -1.681, "energy_above_hull_meV_per_atom": 32, "cohesive_energy_eV_per_atom": 5.01, "band_gap_eV": 0.0, "states_at_fermi_level_per_eV_per_atom": 0.2, "unenhanced_sommerfeld_coefficient_mJ_per_K2_per_mol_of_atoms": 0.47, "density_g_per_cm3": 4.13, "volume_Å3_per_atom": 19.47, "magnetic_order": "antiferromagnetic", "kind_of_order_is_decided_in_this_method": false, "net_moment_μB_per_formula_unit": 0.0, "formation_energy_with_spin_orbit_eV_per_atom": -1.686, "band_gap_with_spin_orbit_eV": 0.0, "states_at_fermi_level_with_spin_orbit_per_eV_per_atom": 0.2, "dimensions_of_bonding": 3, "is_polar": false, "nearest_neighbours_Å": {"Ti–S": 2.52, "Li–S": 2.56, "Pa–S": 2.65}, "neighbours": {"Li": "6 S (2 at 2.56, 2 at 2.69 and 2 at 2.71 Å) [LiS₆ octahedron, angles 85 to 97°]", "Pa": "6 S (2 at 2.65 and 4 at 2.66 Å) [PaS₆ octahedron, angles 86 to 94°]", "Ti": "6 S (4 at 2.52 and 2 at 2.54 Å) [TiS₆ octahedron, angles 87 to 94°]", "S1": "2 Ti at 2.52 Å, 1 Pa at 2.65 Å and 2 Li at 2.71 Å", "S2": "2 Ti at 2.52 and 2.54 Å, 2 Li at 2.56 and 2.69 Å and 1 Pa at 2.66 Å"}, "shortest_distances_of_other_pairs_Å": {"Ti–Ti": 3.62, "Li–Li": 3.62, "Pa–Ti": 3.63, "Li–Ti": 3.73, "Li–Pa": 3.76}, "lowest_mixture_of_other_formulas": [{"formula": "LiTiS2", "space_group": "P-3m1", "share_of_atoms": 0.705, "formation_energy_eV_per_atom": -1.633, "structure_is_from": "the Materials Project"}, {"formula": "LiPa8S17", "space_group": "C2/m", "share_of_atoms": 0.148, "formation_energy_eV_per_atom": -1.899, "structure_is_by_analogy": true}, {"formula": "Pa8TiS17", "space_group": "C2/m", "share_of_atoms": 0.148, "formation_energy_eV_per_atom": -1.912, "structure_is_by_analogy": true}], "energy_above_that_mixture_meV_per_atom": 32}, "structure": {"cell": {"a": 6.302, "b": 10.997, "c": 6.534, "beta": 108.95}, "sites": [["Li", "4g", 0, 0.1691, 0], ["Pa", "2c", 0, 0, 0.5], ["Ti", "4h", 0, 0.3356, 0.5], ["S", "4i", 0.2684, 0, 0.2614], ["S", "8j", 0.2498, 0.3235, 0.2642]], "relaxed_in": "r²SCAN", "before_relaxation": {"source": "a calculated one from the Alexandria database", "space_group": "C2/m", "cell": {"a": 6.266, "b": 10.944, "c": 6.574, "beta": 108.79}, "sites": [["Li", "4g", 0, 0.1668, 0], ["Pa", "2c", 0, 0, 0.5], ["Ti", "4h", 0, 0.3347, 0.5], ["S", "4i", 0.2696, 0, 0.2609], ["S", "8j", 0.2484, 0.3233, 0.263]]}}, "notes_on_the_results": {"notes": ["The states at the Fermi level are averaged over about 0.1 eV. Its bands overlap so little that this average may be what gives it most of them, so they and the Sommerfeld coefficient are only rough.", "Through its 6 S, Li shares edges with 3 Li, 2 Pa and 4 Ti, and corners with 2 Pa and 4 Ti. Through its 6 S, Pa shares edges with 4 Li and 6 Ti, and corners with 4 Li. Through its 6 S, Ti shares edges with 4 Li, 3 Pa and 3 Ti, and corners with 4 Li.", "The formation energy is relative to bcc Li, tetragonal Pa, ω-Ti (lower in r²SCAN than its usual form) and orthorhombic S₈.", "The magnetic order is undecided, since the lowest states are too close to rank with confidence.", "Any gap is under 0.05 eV, as the valence and conduction bands touch or nearly do. They are at most 0.01 eV apart. r²SCAN puts the filled 5f levels of protactinium too high and the empty ones too low, which can close a gap.", "With spin–orbit coupling any gap is at most 0.01 eV."]}, "run_times": {"relaxation_and_ground_state": ["The learned potential PET-MAD, first guess at the structure, which DFT may not use (11 atoms): 7 s on 4 vCPUs (AMD EPYC).", "r²SCAN single point, 2 runs (11 atoms): 17 s (45 k-points, spin-polarised) and 22 s (240 k-points, light settings) on 4 vCPUs (Intel Xeon).", "r²SCAN single point, 21 runs (spin-polarised): from 5 s (11 atoms, 240 k-points, light settings) to 50 s (44 atoms, 60 k-points, light settings) on 16 vCPUs, summing to 6.2 min.", "r²SCAN relaxation, 5 runs (spin-polarised): from 13 s (22 atoms, 48 k-points, 6 steps) to 3.1 min (22 atoms, 256 k-points, 2 steps) on 16 vCPUs, summing to 4.5 min.", "r²SCAN single point with band energies, 3 runs (22 atoms, 256 k-points, spin-polarised): from 33 s (bands at 30 k-points) to 99 s (bands at 182 k-points) on 16 vCPUs (Intel Xeon), summing to 3.0 min.", "r²SCAN single point with density of states (22 atoms, 50 k-points, 400-point k-mesh for the density of states, spin-polarised): 27 s on 16 vCPUs (Intel Xeon).", "r²SCAN+SOC single point with density of states (22 atoms, 50 k-points, 400-point k-mesh for the density of states): 7.4 min on 16 vCPUs (Intel Xeon).", "r²SCAN+SOC single point with band energies (22 atoms, 50 k-points, bands at 14 k-points): 21 s on 16 vCPUs (AMD EPYC).", "Together these used 5.9 vCPU-hours."]}}